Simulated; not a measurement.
{"formula": "Bi2Ge3S6", "space_group": "C2/m", "property": "elastic stiffness", "method": {"name": "r²SCAN, from the stresses under small strains with the atoms relaxed, at 0 K", "program": "dft", "known_error": "In our tests of r²SCAN on semiconductors and insulators without moments, the bulk modulus was typically 6% from the measured one (167 crystals), and the shear modulus 4%, mostly too high (57)."}, "notes": ["The values leave out spin–orbit coupling.", "The remaining notes are on the crystal's structure and ground state.", "The ground state's two gaps alone don't show whether spin–orbit coupling has inverted the bands.", "Without spin–orbit coupling, the gap in r²SCAN of a compound of Pb, Bi or Po can be far wider than the real one, as it is in PbTe and Bi₂Te₃.", "With spin–orbit coupling a gap in r²SCAN is usually too narrow, unless the bands are inverted, so it needn't be nearer the real one than the gap without."], "caution": "Some of these results are doubtful; see the notes after them.", "values": {"bulk_modulus_GPa": null, "shear_modulus_GPa": null, "young_modulus_GPa": null, "poisson_ratio": null, "elastically_stable": null, "elastic_constants_GPa": null, "density_g_per_cm3": 5.16}, "structure": {"cell": {"a": 13.635, "b": 3.889, "c": 20.091, "beta": 91.48}, "sites": [["Bi", "4i", 0.1112, 0, 0.3773], ["Bi", "4i", 0.3577, 0, 0.0502], ["Ge", "4i", 0.0734, 0, 0.1273], ["Ge", "4i", 0.2113, 0, 0.7411], ["Ge", "4i", 0.3851, 0, 0.4411], ["S", "2a", 0, 0, 0], ["S", "2c", 0, 0, 0.5], ["S", "4i", 0.1702, 0, 0.2505], ["S", "4i", 0.2244, 0, 0.6186], ["S", "4i", 0.2635, 0, 0.9087], ["S", "4i", 0.4813, 0, 0.343], ["S", "4i", 0.4697, 0, 0.1617]], "relaxed_in": "r²SCAN", "starting_structure": "a guess, made by putting other elements into another crystal's structure, and relaxing or resizing it with learned potentials"}, "ground_state": {"method": "r²SCAN", "program": "dft", "energy_above_hull_meV_per_atom": 99, "magnetic_order": "none"}, "notes_on_the_results": {"notes": ["A strain of about 1% moves atoms by up to 0.16 Å, too far for the stresses to be taken as linear in it, so there are no reliable elastic constants. The crystal is very soft along that motion, or unstable. Atoms of the site Ge3, counting that element's sites in the structure's order, move furthest, one of them roughly along b, under the strain ε₅ = +1.5%, ε₆ = −1.5% (x along a and y in the plane of a and b).", "A linear fit to the stresses all the same gives, in GPa, C₁₁ = 44.8, C₁₂ = 27.8, C₁₃ = 9.3, C₂₂ = 86.6, C₂₃ = 12.2, C₃₃ = 51.9, C₄₄ = 15.5, C₅₅ = 15.3, C₆₆ = 24.9, C₁₅ = 2.4, C₂₅ = −1.0, C₃₅ = 3.8, C₄₆ = 4.0 (atoms relaxed under strains of about 1%, x along a and y in the plane of a and b). Hill's mean of those gives a bulk modulus of 29.3 GPa and a shear modulus of 19.0 GPa. These numbers may be far off, and don't count as results."]}, "run_times": {"this_property": ["r²SCAN relaxation in a fixed cell for the elastic constants, 8 runs (22 atoms, 90 k-points): from 64 s to 2.8 min (both of those: 8 steps) on 16 vCPUs (AMD EPYC), summing to 13 min."]}}